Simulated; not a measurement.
{"fragment": "Co(tmeda)Cl2", "formula": "CoC6H16N2Cl2", "covered_by": "N(CH3)2*, 4 in the cell, or 2.6 a nm²", "abbreviations": {"tmeda": "tetramethylethylenediamine, C6H16N2"}, "face": "CoSi(100)", "about": "Part of a network of reactions for the thermal atomic layer deposition of CoSi on itself. The slab was cut from the crystal at rev-vdW-DF2's lattice (a = 4.419 Å), and is 7.5 Å thick, with its lowest 50% of atoms held and Co and Si outermost. In rev-vdW-DF2 it had the lowest surface energy, by only 1 to 3%, of 29 endings of 6 low-index faces that aren't polar, each in its smallest cell, at chemical potentials midway between those of the film's equilibria with its two neighbouring solids. In rev-vdW-DF2's tests of this slab with Cl, CO and an adatom, a finer k-mesh than the energies' moved an energy of adsorption by up to 0.008 eV (0.5%), a wider cell (where the site was the same) by 0.005 eV (0.3%), and more held layers by 0.01 eV (0.7%), where the percentages are of those energies' mean size. The clean slab has no moment in rev-vdW-DF2, but r²SCAN+rVV10 has a magnetic state that is 20 meV an atom lower, which isn't used.", "method": "Plane-wave PAW DFT in our DFT code. rev-vdW-DF2 made the structures and vibrations, from starts that learned potentials proposed, and r²SCAN+rVV10, optB88-vdW and RPBE are single points on those structures. optB88-vdW is close kin to rev-vdW-DF2, so their agreement shows little. RPBE has no dispersion, so it binds large fragments too weakly, to the slab and to each other. A star marks what is adsorbed. Energies are electronic, with no zero-point energy unless they say so. PET-MAD ran with D3 dispersion. The slab is Co64Si64, with its lowest 64 atoms held, in a cell of 1.56 nm² by 30 Å, with a dipole correction. Its k-mesh is 2×2 shifted for structures and 2×2 shifted for energies, which are extrapolated from a Gaussian smearing of 0.2 eV. Each energy had a search for lower electronic states. rev-vdW-DF2's also tested for a magnet, and the other methods have spin only where it found one. In a bond or a structure the slab's atoms are marked (s) and the layer's (l), and z is from the slab's highest atom under the layer alone. Atoms count as bonded within 1.22 times the sum of their covalent radii plus 0.1 Å, and hollows of different stacking aren't told apart. Wavenumbers are with the slab held still, so by the reduced mass the stretch of a bond to one of its atoms is too low, by up to about half where that atom is much the lighter. The layer is held still too, so the stretch of a heavy atom's bond to one of its light atoms can be several times too low. The layer's copies are spectators, and whatever the equation names is added to them. Every structure has that same count, which stay whole on the slab but are arranged anew, and its energy is taken against the layer alone, as its own search arranged it, which needn't be the lowest way. What is added can squeeze the spectators into the rest of a small cell, which can cost more than on a wide face at this coverage. Only a metal atom that is added, bare or in a complex, may bond to spectators, and not if one of its ligands is their like. Any other bond to one counts as another species, and so as another step. Whether such a layer would form, or last at a process's temperature, isn't tested here.", "the_layer_alone_in_rev-vdW-DF2": {"copies_by_their_bonds": {"N to 1 Co and 1 Si": 4}}, "known_errors": ["Against 9 binding energies of H, O and small molecules on Ru, Rh and Ir, derived from measurements, the mean absolute error was 0.33 eV (29% of the mean size) in rev-vdW-DF2, 0.49 (43%) in r²SCAN+rVV10, 0.33 (29%) in optB88-vdW and 0.29 (25%) in RPBE. In rev-vdW-DF2, all of them were too strong. RPBE's error is mostly that of NH₃ and two alkanes, which it binds too weakly or not at all. In rev-vdW-DF2, 7 differences between them of over 0.2 eV (0.61 on average) were 25% off, and 100% had the right sign. So rev-vdW-DF2 missed our pass mark (0.2 eV and 25%, with differences under 50% off and 85% right in sign). Trends between faces are barely tested. No measured case had a halogen, a precursor or a large ligand, or was on Mo or a compound.", "In all 26 whole reactions that were checked against tabulated enthalpies (of metal halides, carbonyls and RuO₄), all four methods put the way from the gaseous precursor to the film too far uphill, by a mean 1.6 to 1.9 eV a molecule (47% to 57% of the mean size). Their spread doesn't show this error, and how it's shared among the steps is unknown.", "That check is of clean faces. Among spectators only two values were checked, water's binding among O on Ru and CO's barrier to burning among O on Rh (with 0.44 of a layer, against the measured 0.5), and the mean absolute error was 0.18 eV (20% of the mean size) in rev-vdW-DF2, 0.33 (37%) in r²SCAN+rVV10, 0.18 (21%) in optB88-vdW and 0.27 (30%) in RPBE. These are too few for a pass.", "A lower arrangement may exist. A fragment that is no step's reactant has seldom had such a start.", "Of 161 random states and tops on covered faces, a search twice as long from another seed found one lower by over 0.1 eV for 29 (18%), by 1.12 eV at most, and only a higher one for 25. It found one for 1 of the 2 that had none.", "In 14 random cases with no spin in the narrower cells, VASP's r²SCAN+rVV10 gave the saddles' heights over their two ends within 0.008 eV of this program's on average (1.0% of their mean size), and 0.04 eV at worst."], "search": "The learned potential PET-MAD relaxed 56 starts, and then 32 changes to the lowest. The starts brought the free molecule down onto the layer or into a hole in it, or took its poses from the clean face, so a lower form may lie behind a barrier. One more had DFT's state on the clean face, held while the spectators settled. Another learned potential relaxed the lowest again. DFT relaxed 7 of the proposed structures. The given state is from one that was taken from the path of a step.", "reaction": "Co(tmeda)Cl2(g) → Co(tmeda)Cl2*", "its_energy_eV": {"covered": {"rev-vdW-DF2": -2.89, "optB88-vdW": -2.93, "RPBE": 0.52, "range": "3.45 eV, 163% of their mean size (0.04 eV without RPBE)", "signs": "differ, but only by RPBE's"}, "clean": {"rev-vdW-DF2": -3.72, "optB88-vdW": -3.66, "RPBE": -1.14}}, "rise_from_the_clean_face_eV": {"rev-vdW-DF2": 0.82, "optB88-vdW": 0.73, "RPBE": 1.66, "range": "0.93 eV, 87% of their mean size (0.09 eV without RPBE)", "signs": "agree"}, "in_rev-vdW-DF2": {"bonded": "Co to 2 Co and 2 Si; N to 1 Co; Cl to 1 Co (×2)", "bonded_on_the_clean_face": "Co to 2 Co and 2 Si; N to 1 Co; Cl to 1 Co (×2)", "bonds_to_the_slab_Å": {"Co1–Si(s)": [2.27, 2.37], "Co1–Co(s)": [2.65, 2.72], "N6–Co(s)": [2.19], "Cl26–Co(s)": [2.35], "Cl27–Co(s)": [2.24]}, "own_bonds_Å": {"C2–N6": 1.48, "N6–C7": 1.47, "N6–C11": 1.49, "C11–C14": 1.52, "Co1–N17": 2.23, "C14–N17": 1.48, "N17–C18": 1.48, "N17–C22": 1.48, "Co1–Cl26": 2.36, "Co1–Cl27": 2.38}, "bader_charge_e": -0.71, "bader_charges_e": {"Co1": 0.34, "C2": 0.29, "N6": -0.93, "C7": 0.29, "C11": 0.28, "C14": 0.3, "N17": -0.93, "C18": 0.29, "C22": 0.29, "Cl26": -0.57, "Cl27": -0.58}, "work_function_eV": {"the_layer_alone": 3.68, "with_it": 3.36}, "moment_of_the_cell_μB": 1.53, "wavenumbers_cm-1": "75 78 94 114 128 136 142 149 161 166 171 187 201 212 220 222 243 255 273 289 301 315 341 347 361 455 469 478 514 529 792 831 870 985 989 1007 1016 1059 1068 1088 1097 1132 1144 1175 1181 1222 1233 1267 1302 1333 1380 1386 1394 1411 1412 1420 1423 1425 1429 1435 1441 1446 1449 1454 1462 2845 2858 2866 2870 2874 2886 2923 2959 2989 2997 3015 3015 3061 3065 3069 3123", "to_the_nearest_spectators_Å": ["H5–H(l) 1.93", "H9–C(l) 2.56", "Cl27–H(l) 2.67"], "structure_Å": "Co1 0.00 0.00 1.24; C2 0.17 -5.38 2.60; H3 0.18 -5.46 3.71; H4 0.47 -6.34 2.16; H5 -0.84 -5.15 2.26; N6 1.07 -4.30 2.16; C7 2.43 -4.65 2.61; H8 2.47 -4.66 3.71; H9 3.15 -3.93 2.21; H10 2.70 -5.64 2.21; C11 0.64 -3.06 2.87; H12 0.42 -3.33 3.92; H13 -0.28 -2.70 2.41; C14 1.72 -1.98 2.85; H15 2.26 -1.99 1.89; H16 2.46 -2.17 3.65; N17 1.20 -0.61 3.03; C18 2.37 0.28 3.20; H19 2.96 -0.04 4.08; H20 2.02 1.30 3.35; H21 3.00 0.24 2.30; C22 0.40 -0.51 4.27; H23 1.02 -0.81 5.14; H24 0.06 0.52 4.40; H25 -0.48 -1.16 4.22; Cl26 -0.10 2.19 2.13; Cl27 -1.98 -0.95 2.16; Co(s) 0.20 -1.53 -0.99; Si(s) -0.88 0.69 -0.84; Si(s) 1.82 0.03 -0.11; Co(s) 0.70 2.19 -0.08; Co(s) 0.82 -4.12 -0.01; Co(s) -2.30 -0.96 -0.06; H(l) -2.41 -5.90 3.11; C(l) 5.58 -4.72 2.34; H(l) -3.87 0.63 3.18"}, "doubts": ["Some of these results are doubtful; see the notes after them."], "notes_on_the_results": {"doubts": ["Co(tmeda)Cl2* has a moment, but r²SCAN+rVV10 would make the whole slab a magnet. So that method ran without spin, and its energy includes rev-vdW-DF2's change with spin, of -0.10 eV.", "In rev-vdW-DF2 1 of 7 starts of Co(tmeda)Cl2* didn't stay as they were. The lowest of those became Co(tmeda)Cl* + Cl*, 0.35 eV above the given state, which may be short-lived.", "Co(tmeda)Cl2* on the clean face has a moment, but r²SCAN+rVV10 would make the whole slab a magnet. So that method ran without spin, and its energy includes rev-vdW-DF2's change with spin, of -0.00 eV."]}, "run_times": ["a search for a fragment's layers with the learned potential PET-MAD (218 atoms): 4,322 s on 16 vCPUs (AMD EPYC).", "anneals by molecular dynamics, and relaxations with a learned potential, and not DFT (164 atoms): 59 s on one shared H100.", "relaxations with a learned potential, and not DFT, 2 runs (164 to 191 atoms): 1 to 4 s each on one shared H100.", "rev-vdW-DF2 relaxation of a slab in our DFT code, 11 runs (164 to 191 atoms): 173 to 4,479 s each on 16 vCPUs (AMD EPYC, Intel Xeon).", "rev-vdW-DF2 single point on a slab in our DFT code, with a search for lower electronic states, 9 runs (164 to 191 atoms): 62 to 3,292 s each on 16 vCPUs (AMD EPYC, Intel Xeon).", "a search for a fragment's poses with the learned potential PET-MAD (155 atoms): 836 s on 16 vCPUs (AMD EPYC).", "a search for a fragment's poses among spectators with the learned potential PET-MAD (191 atoms): 2,241 s on 16 vCPUs (Intel Xeon).", "a search for spectators' places around a held fragment with the learned potential PET-MAD (191 atoms): 468 s on 16 vCPUs (Intel Xeon).", "r²SCAN+rVV10 single point on a slab in our DFT code, with a search for lower electronic states, 4 runs (164 to 191 atoms): 275 to 1,040 s each on 16 vCPUs (AMD EPYC, Intel Xeon).", "optB88-vdW single point on a slab in our DFT code, with a search for lower electronic states, 4 runs (164 to 191 atoms): 124 to 3,258 s each on 16 vCPUs (AMD EPYC, Intel Xeon).", "RPBE single point on a slab in our DFT code, with a search for lower electronic states, 4 runs (164 to 191 atoms): 48 to 771 s each on 16 vCPUs (AMD EPYC, Intel Xeon).", "rev-vdW-DF2 force constants of an adsorbate by finite differences in our DFT code, 5 runs (191 atoms): 1,842 to 2,827 s each on 16 vCPUs (AMD EPYC, Intel Xeon).", "rev-vdW-DF2 relaxation with a molecule's height held in our DFT code, with the learned potential PET-MAD choosing the steps, 2 runs (191 atoms): 3,083 to 3,458 s each on 16 vCPUs (AMD EPYC, Intel Xeon)."]}